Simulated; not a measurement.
{"material": "amorphous Hf₅₆Al₂₄Y₂₀ oxynitride with 17% N", "family": "amorphous high-κ oxides", "design": {"base": "Hf", "second": "Al", "second_percent": 24, "third": "Y", "third_percent": 20, "fourth": null, "fourth_percent": 0, "nitrogen": 17}, "nominal_atomic_percent": {"Al": 9.09, "Hf": 21.21, "N": 10.56, "O": 51.57, "Y": 7.57}, "method": "One cell of this glass, which learned potentials quenched from the melt and DFT then relaxed. One cell's values scatter about the glass's. Springs kept the hot anions from pairing. So fast a quench leaves more disorder than a real glass has, and the composition may really crystallise or unmix. VASP then calculated the cells in r²SCAN+rVV10 at one k-point, without spin. A learned potential proposes how the ions follow a strain or a field, and directions in which it slides are pinned. That can leave one cell's modulus a fifth too high. The moduli are Voigt's averages, an upper bound. Neighbours are counted within 1.32 times the cation's usual distance to its three nearest anions, and their means are over the cations. The mean bond length averages each kind of bond's median. The formation energy is from the elements' crystals and molecules, with no correction. The electrons' responses are plain r²SCAN's. The spectrum is of independent electrons on a finer mesh, with the empty bands raised by HSE06's shift. Tauc's line is fitted where α is 30,000 to 200,000 per cm, and no gap is given where it ends well below the cells' lowest transitions. The index is at 633 nm, from ε∞ in a finite field, with that spectrum's dispersion.", "check_against_measurements": {"summary": "Against measurements on dense films and bulk glasses of oxides and oxynitrides, this method's mean error, and its root-mean-square error in a change, were: density 1% low and 5% (45 cases); Young's modulus 18% low and 21% (29 cases); index 1% high and 3% (34 cases); dielectric constant κ 3% low and 37% (76 cases); Tauc gap 13% low and 23% (31 cases, and 1 with no value). Over amorphous materials of all sorts, they were 1% high and 2% for 50 bond lengths, and 1% high and 13% for 53 coordination numbers. No formation energy or thermal conductivity was compared.", "properties": {"density": {"bar": "met", "least_change_taken_as_resolved": "12%"}, "Young's modulus": {"bar": "missed, with an error in a change of 21% (23% among films), against a bar of 11% and 64% for predicting no change", "least_change_taken_as_resolved": "26%"}, "refractive index": {"bar": "missed, with an error in a change of 4.1% among films, against a bar of 3.5% and 19% for predicting no change", "least_change_taken_as_resolved": "7%"}, "dielectric constant κ": {"bar": "missed, with an error in a change of 37% (45% among films), against a bar of 15% and 90% for predicting no change", "least_change_taken_as_resolved": "57%"}, "Tauc gap": {"bar": "missed, with an error in a change of 23%, against a bar of 9% and 39% for predicting no change", "least_change_taken_as_resolved": "26%"}, "mean bond length": {"bar": "missed, with an error in a change of 2.7% among films, against a bar of 2% and 22% for predicting no change", "least_change_taken_as_resolved": "4%"}, "mean coordination number": {"bar": "missed, with an error in a change of 13% (15% among films), against a bar of 10% and 69% for predicting no change", "least_change_taken_as_resolved": "17%"}}}, "atoms_in_the_cell": {"Al": 9, "Hf": 21, "N": 11, "O": 51, "Y": 8}, "density_g_per_cm3": 7.497, "youngs_modulus_gpa": 143.437, "mean_coordination": 5.763, "mean_bond_length_angstrom": 2.097, "formation_energy_ev_per_atom": -3.27, "static_dielectric_constant": 18.092, "refractive_index": 2.11, "tauc_gap_ev": 4.016, "bulk_modulus_gpa": 118.606, "shear_modulus_gpa": 55.234, "electronic_dielectric_constant": 4.287, "hse06_gap_between_levels_at_gamma_ev": 4.141, "failures": [], "structure_from_the_learned_potential": {"cubic_cell_side_angstrom": 10.858, "positions_angstrom": {"Al": [[7.908, 4.178, 7.783], [1.462, 7.659, 4.956], [1.869, 4.012, 0.641], [10.201, 3.583, 10.087], [8.233, 6.594, 3.318], [5.369, 9.06, 8.871], [8.409, 9.139, 8.678], [3.879, 7.87, 6.78], [6.399, 0.979, 9.752]], "Hf": [[3.008, 8.713, 0.216], [0.908, 8.946, 8.169], [5.06, 7.24, 3.497], [10.604, 5.203, 2.491], [2.813, 4.81, 3.57], [1.494, 0.883, 10.398], [9.689, 6.349, 8.241], [4.288, 10.197, 5.246], [6.221, 8.912, 0.985], [4.739, 3.341, 9.586], [3.599, 0.526, 8.121], [9.161, 0.458, 10.674], [7.806, 3.049, 1.242], [1.492, 10.14, 2.587], [10.699, 2.038, 2.158], [2.026, 1.935, 4.798], [1.926, 5.781, 8.881], [7.161, 7.581, 6.083], [4.349, 5.98, 0.671], [9.94, 9.284, 5.444], [6.177, 4.298, 3.598]], "N": [[5.354, 1.58, 8.343], [2.251, 10.05, 9.313], [9.016, 4.653, 9.141], [8.773, 1.349, 1.883], [5.206, 7.758, 10.23], [4.385, 9.588, 7.364], [4.204, 8.053, 1.808], [10.566, 1.726, 9.629], [4.719, 5.291, 2.605], [9.866, 3.741, 1.108], [1.706, 5.266, 1.908]], "O": [[7.988, 5.905, 7.063], [3.183, 0.948, 6.207], [8.516, 7.492, 9.591], [8.776, 0.099, 5.354], [0.132, 0.098, 1.071], [3.276, 2.763, 3.32], [3.103, 0.02, 3.717], [8.447, 2.827, 6.845], [5.267, 6.764, 7.078], [6.169, 4.174, 8.11], [7.83, 2.009, 10.323], [3.539, 4.116, 0.205], [2.493, 3.869, 5.471], [8.981, 8.425, 7.101], [9.543, 6.863, 2.01], [10.102, 9.676, 9.404], [5.825, 0.54, 4.918], [3.914, 6.106, 4.847], [1.582, 2.31, 1.057], [7.936, 0.04, 8.883], [6.86, 7.562, 2.363], [3.033, 8.452, 5.261], [0.941, 4.387, 10.038], [3.482, 4.612, 8.429], [6.433, 2.431, 2.765], [8.503, 8.077, 4.557], [2.92, 1.947, 9.457], [5.583, 10.287, 10.146], [1.253, 6.036, 4.376], [5.675, 8.608, 4.983], [0.592, 8.919, 3.984], [2.526, 7.436, 7.799], [2.868, 10.717, 1.059], [5.833, 4.934, 10.595], [0.442, 3.411, 3.575], [0.252, 10.345, 6.865], [0.497, 2.304, 6.113], [2.721, 6.752, 10.501], [0.436, 5.342, 7.519], [0.327, 7.29, 9.336], [5.87, 10.491, 2.161], [5.456, 2.045, 0.163], [6.806, 8.554, 8.011], [1.271, 8.588, 1.204], [0.421, 7.875, 6.356], [0.646, 0.82, 3.62], [5.776, 3.464, 5.392], [8.211, 9.557, 0.578], [9.476, 5.44, 4.214], [6.742, 6.149, 4.512], [7.671, 4.787, 2.395]], "Y": [[4.387, 1.334, 1.988], [7.474, 0.364, 3.438], [0.112, 4.445, 5.562], [10.047, 8.155, 0.37], [4.421, 4.739, 6.483], [6.546, 1.796, 6.503], [6.555, 6.339, 9.102], [9.996, 1.286, 7.357]]}}, "structure_relaxed_by_dft": {"cubic_cell_side_angstrom": 10.791, "positions_angstrom": {"Al": [[7.902, 4.143, 7.741], [1.344, 7.624, 4.882], [1.903, 3.974, 0.652], [10.177, 3.621, 10.026], [8.161, 6.566, 3.298], [5.232, 8.854, 8.752], [8.346, 9.102, 8.636], [3.893, 7.641, 6.437], [6.364, 0.929, 9.628]], "Hf": [[2.954, 8.638, 0.212], [0.984, 8.874, 8.056], [5.034, 7.226, 3.49], [10.595, 5.242, 2.522], [2.788, 4.817, 3.628], [1.524, 0.86, 10.345], [9.664, 6.379, 8.132], [4.179, 10.156, 5.211], [6.132, 8.857, 0.932], [4.764, 3.281, 9.546], [3.658, 0.48, 8.08], [9.097, 0.501, 10.6], [7.746, 3.13, 1.166], [1.442, 10.088, 2.586], [10.628, 2.064, 2.147], [2.01, 1.935, 4.773], [1.953, 5.752, 8.783], [7.095, 7.51, 6.099], [4.315, 5.895, 0.715], [9.809, 9.27, 5.416], [6.171, 4.257, 3.61]], "N": [[5.375, 1.595, 8.202], [2.267, 9.942, 9.283], [8.981, 4.687, 9.1], [8.705, 1.407, 1.811], [5.151, 7.625, 10.184], [4.274, 9.455, 7.257], [4.167, 8.029, 1.821], [10.525, 1.754, 9.612], [4.668, 5.298, 2.712], [9.837, 3.79, 1.116], [1.774, 5.255, 1.901]], "O": [[7.976, 5.847, 6.998], [3.155, 0.951, 6.195], [8.498, 7.468, 9.538], [8.601, 0.153, 5.413], [0.108, 0.096, 1.077], [3.274, 2.808, 3.338], [3.021, 0.123, 3.686], [8.493, 2.835, 6.785], [5.302, 6.669, 7.102], [6.185, 4.163, 8.143], [7.762, 2.038, 10.204], [3.591, 4.004, 0.289], [2.493, 3.858, 5.506], [8.899, 8.391, 7.062], [9.486, 6.869, 2.018], [10.045, 9.659, 9.31], [5.756, 0.5, 4.794], [3.851, 6.203, 5.029], [1.611, 2.278, 1.088], [7.881, 0.071, 8.781], [6.795, 7.551, 2.356], [2.886, 8.481, 5.076], [1.008, 4.358, 9.976], [3.514, 4.559, 8.43], [6.385, 2.452, 2.675], [8.383, 8.077, 4.514], [2.941, 1.906, 9.402], [5.485, 10.169, 9.962], [1.166, 5.995, 4.318], [5.517, 8.493, 5.076], [0.445, 8.871, 3.931], [2.545, 7.344, 7.605], [2.822, 10.631, 1.058], [5.88, 4.829, 10.668], [0.469, 3.418, 3.579], [0.285, 10.275, 6.774], [0.501, 2.278, 6.095], [2.704, 6.67, 10.437], [0.445, 5.294, 7.473], [0.374, 7.279, 9.251], [5.777, 10.447, 2.082], [5.408, 1.914, 0.121], [6.756, 8.489, 7.988], [1.245, 8.507, 1.229], [0.32, 7.773, 6.298], [0.577, 0.83, 3.623], [5.892, 3.389, 5.402], [8.124, 9.528, 0.562], [9.369, 5.407, 4.202], [6.687, 6.119, 4.509], [7.601, 4.834, 2.369]], "Y": [[4.305, 1.375, 1.965], [7.399, 0.347, 3.304], [0.017, 4.371, 5.566], [9.992, 8.141, 0.362], [4.482, 4.621, 6.509], [6.691, 1.595, 6.4], [6.595, 6.235, 9.134], [9.975, 1.264, 7.369]]}}, "run_times": ["melt and quench on the learned potential PET-MAD-S 1.6 (with VASP's single points, to correct its pressure), 6 runs (98 to 103 atoms): 7,639 to 8,780 s each on 4 vCPUs (AMD EPYC).", "r²SCAN+rVV10 relaxation in VASP, 6 runs (98 to 103 atoms): 434 to 631 s each on 16 vCPUs (AMD EPYC).", "r²SCAN response to a field in VASP, 4 runs (98 to 103 atoms): 1,036 to 1,885 s each on 16 vCPUs (AMD EPYC, Intel Xeon).", "r²SCAN+rVV10 force constants in VASP, 4 runs (98 to 103 atoms): 532 to 926 s each on 16 vCPUs (AMD EPYC, Intel Xeon).", "r²SCAN+rVV10 elastic constants in VASP, 5 runs (98 to 103 atoms): 861 to 1,906 s each on 16 vCPUs (AMD EPYC).", "HSE06 levels in VASP, 4 runs (98 to 103 atoms): 138 to 345 s each on 16 vCPUs (AMD EPYC).", "r²SCAN optical spectrum in VASP, 4 runs (98 to 103 atoms): 654 to 877 s each on 16 vCPUs (AMD EPYC).", "r²SCAN+rVV10 elastic constants in VASP, with no result: 1,307 s on 16 vCPUs (AMD EPYC)."]}